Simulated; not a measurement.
{"formula": "Y2Ni2Ga", "space_group": "Immm", "property": "optical response and colour of a metal", "method": {"name": "r²SCAN", "program": "dft", "known_error": "In our tests on 21 metals, its reflectance near 633 nm missed the measured one by 4 percentage points in the median, but by 19 to 28 in copper, TiN and AuAl₂, and in an earlier test by 38 in VN."}, "notes": ["The spectrum is that of independent particles, without local fields or spin–orbit coupling. The free electrons' damping isn't calculated, but taken as 0.1 eV. The transitions between bands are smeared by 0.1 eV, and their lifetimes, which would smooth peaks and dips, are left out.", "A reflectance is a flat surface's at normal incidence, and the colour is that of its mirror reflection in daylight. They and ε are means over polarisations. The film is free-standing and has that mean ε, and the sunlight is AM1.5G. The sphere is far smaller than the wavelength, and a value for a range is a mean over photon energy.", "The lowest plasmon is taken as the first energy at which ε₁ rises through zero with an ε₂ under 2, or under 5 if that zero is sharp. The strongest peak of energy loss can lie far higher. Over 8 eV ε₁ often grazes zero, so the plasmon can be many eV wide, and another zero could have counted. Its energy hasn't been tested against measurement."], "caution": "The crystal's structure or ground state is in some doubt; see the notes after the results.", "structure": {"cell": {"a": 4.169, "b": 5.328, "c": 8.263}, "sites": [["Y", "4i", 0, 0, 0.2983], ["Ni", "4g", 0, 0.2675, 0], ["Ga", "2b", 0, 0.5, 0.5]], "relaxed_in": "r²SCAN", "starting_structure": "a calculated one from the Materials Project"}, "values": {"unscreened_plasma_energy_of_free_electrons_eV": 3.94, "least_unscreened_plasma_energy_over_polarisations_eV": 2.67, "polarisation_of_plasmon_and_onset": "along a", "lowest_plasmon_eV": 13.86, "interband_onset_eV": null, "reflectance_percent": {"450 nm": 54, "550 nm": 55, "633 nm": 53, "650 nm": 54}, "permittivity_at_633_nm": {"ε1": -0.46, "ε2": 18}, "interband_ε2": {"0.5 eV": 56, "0.75 eV": 41, "1 eV": 31, "1.25 eV": 28, "1.5 eV": 21, "2 eV": 18, "3 eV": 10, "5 eV": 6.8}, "plasmonic_quality_−ε1/ε2_at_633_nm": 0.03, "colour_CIELAB": {"L*": 78, "a*": -1, "b*": 1, "C*": 1}, "sunlight_absorbed_by_an_opaque_piece_percent": 41, "daylight_through_a_10_nm_film_percent": 25, "width_of_hyperbolic_range_eV": 0.0, "absorption_of_a_small_sphere_in_water_um2_per_um3": {"400 to 700 nm": 19, "700 to 1350 nm": 5.6}, "mean_interband_ε2_from_800_to_2500_nm": 33}, "ground_state": {"method": "r²SCAN", "program": "dft", "energy_above_hull_meV_per_atom": 0, "magnetic_order": "none"}, "notes_on_the_results": {"notes": ["The free electrons' plasma energy is 3.94 eV (5.0 along a, 2.7 along b and 3.9 along c). The plasmon is given for light polarised along a, where the crystal conducts best. That polarisation's ε₁ first rises through zero at 3.08 eV, but with an ε₂ of 7.1 that is too damped to count as a plasmon. The lowest zero that is sharp, or has little loss, is the plasmon at 13.86 eV.", "For light polarised along a, the ε₂ of the transitions between bands is already over 1 at 0.3 eV, the lowest energy that is looked at, so no onset is given. A clear window, in which it stays under 1 just above the plasmon, is looked for only where the plasmon lies under 5 eV.", "At 633 nm, by axis, ε is −3.4 + 12i along a, 2.3 + 28i along b and −0.33 + 15i along c. Depending on the polarisation, it reflects 52% along a, 58% along b and 49% along c, a contrast of 8 points by the unrounded values.", "The absorption of a small sphere of it in water has no strong, clear peak between 0.5 and 5 eV, but rises to 71 μm² per μm³ by 5 eV. The sphere's plasmon needs ε₁ near −3.5 and a small ε₂.", "From 0.88 eV to 2.08 eV, ε₁ is negative for one polarisation and positive for another, and that is the widest of several such stretches. But to count as hyperbolic it has to be larger in size than ε₂ in both, and no such range is 0.05 eV wide. Within that stretch it comes nearest at 1.28 eV, where ε is −16 + 23i along a, 6.5 + 30i along b and −11 + 29i along c.", "The remaining notes are on the crystal's structure and ground state.", "Learned potentials relaxed some other structures of this formula and put them higher, and DFT didn't calculate them, so one may still be lower."]}, "run_times": {"this_property": ["r²SCAN single point with independent-particle optics (5 atoms, 768 k-points, 48 empty bands): 5.6 min on 4 vCPUs (AMD EPYC)."]}}